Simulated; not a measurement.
{"series": "Crystals of M(C12H18)(CO)3 (C12H18 is Cc1c(C)c(C)c(C)c(C)c1C)", "what_changes": "the metal M, or the crystal's form", "about": "These values are gathered from the members' own records, and the series may have further members that aren't given here. A pair of members is compared in the methods that have both. The methods disagree on it if two put it in opposite orders, each by more than any stated margin, and it's otherwise too close to tell if one is within that margin. Signs are counted likewise. A percentage is null where the mean size is within the margin. Agreement between methods doesn't show that they're right.", "quantities": [{"quantity": "the static energy of sublimation, in kJ/mol", "methods_and_checks": ["Plane-wave PAW DFT in VASP 6.6.1, at 520 eV, without spin–orbit coupling. rev-vdW-DF2 relaxed the crystal, with its cell and in its starting symmetry unless a mode at Γ proved clearly unstable, and the free molecule. r²SCAN-D4, r²SCAN+rVV10 and, in all but the dearest crystals, PBE0-D4 are single points on those structures. The compound is taken to stay this crystal and to evaporate whole: melting, other crystal forms, the loss of a ligand and decomposition weren't calculated, so a value doesn't show that it can be sublimed. In a check against measurements, rev-vdW-DF2 met our marks for enthalpies and temperatures, but missed our mark for changes between like compounds. They're mostly halides, carbonyls, cyclopentadienyls and β-diketonates, with no amide or alkoxide. Some vibrations, single points and gases' shapes were redone after its first scores. On 69 measured crystals the enthalpy's mean error was 13% in rev-vdW-DF2, 13% in r²SCAN-D4, 19% in r²SCAN+rVV10 and 11% in PBE0-D4, with biases of +8%, +3%, +17% and +3%. Part of that is the measurements', as two of one compound differ by 13% on average, in the 39 that have several. In rev-vdW-DF2 the change between 92 like pairs was off by 14 kJ/mol (81% of its mean size), with the right sign in 40 of the 53 changes of 10 kJ/mol or more. On 29, the kelvins at which a measured pressure is reached were off by 8%, 12%, 8% and 12%, in that order of methods, and the pressures by a mean 1.0, 1.6, 1.0 and 1.7 powers of ten. For the 16 metal-organics, hypothetical packings included, log10 of the calculated pressure over the measured one averaged +1.2, +1.9, +0.1 and +2.4, and 9 M(acac)3's entropies of sublimation were 12 to 20% too high, which r²SCAN+rVV10's high enthalpies offset. Hypothetical packings were off by 24% in 25 enthalpies and 15% in 6 temperatures, in rev-vdW-DF2. The worst temperature, ZrBr4's, was off by -44%."], "members": [{"member": "Cr(C12H18)(CO)3 in Pbca, COD 4077189", "rev-vdW-DF2": 125.3, "r²SCAN-D4": 116.7, "r²SCAN+rVV10": 132.3, "PBE0-D4": 109.1}, {"member": "Mo(C12H18)(CO)3 in Pbca, hypothetical, packed as its analogue in COD 4077189", "rev-vdW-DF2": 129.3, "r²SCAN-D4": 121.3, "r²SCAN+rVV10": 138.5, "PBE0-D4": 113.8}, {"member": "W(C12H18)(CO)3 in Pbca, hypothetical, packed as its analogue in COD 4077189", "rev-vdW-DF2": 132.9, "r²SCAN-D4": 125.1, "r²SCAN+rVV10": 142.7, "PBE0-D4": 119.0}], "agreement": {"margin": 2.0, "all methods": {"on_each_member's_sign": {"agree": 3, "disagree": 0}, "on_each_pair's_order": {"agree": 3, "disagree": 0}}, "r²SCAN-D4 against rev-vdW-DF2": {"on_each_member's_sign": {"agree": 3, "disagree": 0}, "on_each_pair's_order": {"agree": 3, "disagree": 0}, "mean_difference": -8.13, "mean_absolute_difference_as_percent_of_the_mean_size": 6.3, "mean_absolute_difference_in_changes_between_members_as_percent_of_their_mean_size": 10.5}, "r²SCAN+rVV10 against rev-vdW-DF2": {"on_each_member's_sign": {"agree": 3, "disagree": 0}, "on_each_pair's_order": {"agree": 3, "disagree": 0}, "mean_difference": 8.67, "mean_absolute_difference_as_percent_of_the_mean_size": 6.7, "mean_absolute_difference_in_changes_between_members_as_percent_of_their_mean_size": 36.8}, "PBE0-D4 against rev-vdW-DF2": {"on_each_member's_sign": {"agree": 3, "disagree": 0}, "on_each_pair's_order": {"agree": 3, "disagree": 0}, "mean_difference": -15.2, "mean_absolute_difference_as_percent_of_the_mean_size": 11.8, "mean_absolute_difference_in_changes_between_members_as_percent_of_their_mean_size": 30.3}}}]}